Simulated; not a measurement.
{"film": "amorphous In–Ga–Zn oxide (In:Ga:Zn = 1:4:1)", "defect": "one added H", "series": "Added H atoms in amorphous In–Ga–Zn oxide (In:Ga:Zn = 1:4:1), from site to site", "method": "Plane-wave PAW DFT in our DFT code, at the one k-point (¼, ¼, ¼) and at the film's own fixed lattice. r²SCAN found the structures, with the middle of a smooth cutoff at 330 eV in the searches and then at 540 eV. HSE06, DD-PBE0 and HISS are single points at those structures, at 510 eV. DD-PBE0 has 1/ε∞ = 0.294 of exact exchange, by the film's calculated ε∞, and HISS is a double range-separated hybrid. An even number of electrons was relaxed without spin, and then tested for a lower magnetic state in r²SCAN, but in the hybrids only at saddles with a narrow gap. \"HSE06, relaxed\" is no single point, but has each structure converged again in HSE06. At each charge DFT relaxed starting structures about the site, and for a full shell that stayed there a learned potential proposed more. The lowest form at the site was taken, which needn't be the lowest in the cell. Where hops were searched, it then settled, step by step, into any lower minimum that it reaches with its electrons kept, either over less than 0.2 eV or, if that minimum is no hop away, by a way no higher than its lowest hop. Values are for the settled form unless they say otherwise. H was searched throughout one sphere, of radius 3.5 Å about an O, so its forms lie at different places. At +1 it's a hydroxyl. At −1 it was searched as H⁻ on metal, and separately as a hydroxyl beside two electrons that metals trap within 4.2 Å of the H, and a level takes the lower of those in each method unless it says otherwise. That second search mostly began by drawing two metals together as the O between them made way. It had no learned potential, hops or settling, so how fast its form arises is unknown, and charge 0 wasn't started from it. A hop moves an O or H by over 1.5 Å to another site, or changes what an H is bonded to. It keeps any trapped electrons at every minimum and saddle on its way, and in r²SCAN has a barrier back of at least 0.15 eV. Its barrier is r²SCAN's highest saddle over the start, with no zero-point energy or correction for images. Where it has several, those within 0.1 eV of that one were tested too, and some lower ones, as where its prefactor is large. Its rate adds the waiting time over any of them that lengthens the wait by a quarter or more in some method. An untested one may still be the slowest. A rate is along that one way, and counts no time in any minimum but the start. A hop's end may fall further. A single hop may be undone, so these aren't the activation energies of diffusion. Climbing-image nudged elastic bands (NEBs) ran towards the likeliest neighbouring minima. A saddle was sought at each hump, and any that converged was relaxed down both sides, until saddles, or NEBs with no hump, joined the two ends, or a few rounds had run. The lowest hops found are given, with each sort of end in turn. Rates are from harmonic transition-state theory with quantum modes and no thermal expansion, times Skodje and Truhlar's tunnelling factor for a parabolic barrier. A prefactor is one saddle's rate divided by exp(−barrier/kT), so it includes the zero-point energy, which the barrier leaves out. Every method's rate has r²SCAN's prefactor, in which any other mode within 15 cm⁻¹ of zero counts as 15. The modes are the whole cell's, at the lower cutoff. Structures and charges are r²SCAN's. In, Ga and Zn count as bonded to O within 2.65, 2.35 and 2.5 Å, and to H within 2.45, 2.2 and 2.25. A bond to O is broken or made if it passes that by 0.15 Å on both sides. Coordinates are in Å from the O, the vacant site, the H or the middle of two H.", "film's_making": "The film is modelled by 8 cubic, periodic and stoichiometric cells of 174 atoms, with no surface and no hydrogen of their own. A learned potential cooled each from a melt, at 10 K/ps from 1,900 to 700 K, at no pressure. r²SCAN relaxed the cells to zero pressure, though a cube keeps a shear stress of about 1 GPa, and aged them: it put a vacancy (neutral, and +2) or a proton at each O, or a hydride beside each metal atom, relaxed, undid that and relaxed again, and kept any form that was over 0.04 eV lower with no O–O or metal–metal bond. A wider search can still find lower ones. A sputtered or ALD film isn't made so, and its structure may differ.", "known_errors": "At 34 sites r²SCAN's search was repeated with twice the effort and another seed. Of their 50 lowest barriers, 37 stayed within 0.05 eV. The rest moved by a median of 24%, and three several-fold, mostly as the defect began in another form. At the full cutoff and with opposite finite differences, 12 hops' r²SCAN prefactors moved by 0.08 of a decade (root mean square; 20%), but the harmonic approximation itself wasn't tested. Converged again in cells eight times as large, in r²SCAN at the lower cutoff, 61 barriers moved by 0.10 eV (root mean square; 12% of their mean), and most where the defect rearranges the film widely. Nine more had saddles whose filled level lay over r²SCAN's conduction edge or within 0.3 eV of it, and at least four of those ionised. Even with their electrons kept at the defect, the nine fell by 25% on average (17% in HSE06 at those structures), and two by over 75%. At the same structures, 31 r²SCAN barriers differed in VASP by 0.05 eV (root mean square; 6%). Against the RPA at the same structures, 36 barriers of defects with H were on average 12% lower in r²SCAN, and 7 to 8% in HSE06 and DD-PBE0, while HISS's scattered by 12%. For 24 of bare vacancies, the root mean square difference was 5% in HSE06 and DD-PBE0, 10% in r²SCAN and 14% in HISS. ", "lab_check": "We found no measurement of single hops in a film, or of H⁻'s, so only H⁺'s long-range diffusion was tested. For H⁺ in crystalline In₂O₃, HSE06's diffusivity at 450 °C was 6 times the measured one, within our bar of 30 times, but its activation energy was 44% (0.21 eV) too high, which misses our bar of 25%. In amorphous InGaZnO₄, HSE06's diffusivity (a geometric mean of eight cells) was off from four measured ones by a factor of 12 (from the logarithms' root mean square), within the bar of 30, being about 12 times too low at 100 °C and 19 times too high at 400. Its activation energy was 54% (0.44 eV) over the slope through those four, which misses the bar of 25%, and the other methods' were 46 to 68% over. The search was widened after the first comparison, in which HSE06 had a factor of 14 and 61%. The four are from one study, by way of a later paper's figure, of films rich in H whose ratio we took to be 1:1:1, and don't lie on one line: deuterium's slope up to 200 °C is 0.89 eV, and H's from 300 °C is 1.29. In crystalline ZnO, where we set no bar as measured slopes disagree, HSE06's diffusivity at 300 °C was about 85 times two measured ones, which traps may lower. Models of films' anneals and transistors' drift that were built on like calculations have missed their tests against measurements.", "cell": {"atoms": "In12 Ga48 Zn12 O102", "side_Å": 12.86, "film's_density_g/cm³": 5.53}, "site": "cell 5, site 136, an O that was chosen at random, apart from its cell's others", "charges": [{"charge": "+1", "start": {"hydrogen_is": "a hydroxyl", "hydrogen": [{"nearest_O_Å": 1.008, "next_O_Å": 1.56, "between_those_O_Å": 2.56, "nearest_O's_metals": "Ga at 1.83 Å (4 O), Zn at 2.01 Å (5 O)", "Bader_charge_e": 0.63}]}, "search": "16 relaxations at neighbouring places, 31 NEBs and 33 saddles, after pooling with another search in this cell", "hops": [{"hop": "the proton moves to another O", "saddles_on_the_way": 2, "H_moves_Å": [2.32], "film's_change": {"furthest_move": "O by 0.59 Å", "move_over_0.5_Å": "1 O", "bonds_broken": "1 Ga–O and 1 Zn–O", "bonds_made": "1 Zn–O"}, "saddle": {"its_unstable_mode_moves_most": "O", "hydrogen": [{"nearest_O_Å": 1.069, "next_O_Å": 1.46, "between_those_O_Å": 2.53, "nearest_O's_metals": "Ga at 1.82 Å (4 O), Ga at 1.86 Å (4 O)", "Bader_charge_e": 0.63}], "moving_O's_metals": "Ga at 1.80 Å (4 O), Zn at 1.95 Å (4 O)", "atoms_within_3.5_Å_of_the_moving_O_xyz": "O 0.00 0.00 0.00; H 0.11 0.32 -1.42; Ga -1.75 -0.07 0.44; Zn 1.33 -1.33 -0.49; O 0.28 0.59 -2.44; Ga 0.85 1.06 2.20; O -2.30 1.70 0.21; O 0.55 -0.69 2.74; O 2.80 -0.10 -0.89; O 0.88 2.91 -0.61; O -2.84 -1.07 -0.70; O 1.11 -2.82 0.75; O -0.47 2.40 1.97; O -2.24 -0.16 2.31; O 1.23 -2.09 -2.35; O 2.43 1.75 1.61; Ga 0.49 2.40 -2.36", "imaginary_wavenumber_cm⁻¹": 97}, "end": {"hydrogen_is": "a hydroxyl", "hydrogen": [{"nearest_O_Å": 1.009, "next_O_Å": 1.61, "between_those_O_Å": 2.6, "nearest_O's_metals": "Ga at 1.83 Å (4 O), Zn at 1.99 Å (4 O)", "Bader_charge_e": 0.63}]}, "end_over_the_start_eV": {"r²SCAN": 0.38, "HSE06": 0.39, "DD-PBE0": 0.39, "HISS": 0.38, "HSE06, relaxed": 0.39}, "barrier_eV": {"r²SCAN": 0.63, "HSE06": 0.68, "DD-PBE0": 0.7, "HISS": 0.74, "HSE06, relaxed": 0.68}, "barrier's_range_across_methods": {"eV": 0.11, "percent_of_their_mean": 15}, "zero-point_change_eV": -0.06, "other_saddles_that_slow_it": [{"over_r²SCAN's_highest_eV": {"r²SCAN": -0.02, "HSE06": 0.0, "DD-PBE0": -0.01, "HISS": -0.01}, "imaginary_wavenumber_cm⁻¹": 255, "zero-point_change_eV": -0.03, "prefactor_THz": {"100 °C": 10.0, "250 °C": 11.0, "400 °C": 11.0}}], "rates": {"100 °C": {"prefactor_THz": 7.9, "log10_of_the_rate_per_second": {"r²SCAN": 4.2, "HSE06": 3.5, "DD-PBE0": 3.3, "HISS": 2.8, "HSE06, relaxed": 3.5}, "range_in_decades": 1.5, "H's_rate_over_D's": 1.4}, "250 °C": {"prefactor_THz": 5.1, "log10_of_the_rate_per_second": {"r²SCAN": 6.5, "HSE06": 6.0, "DD-PBE0": 5.8, "HISS": 5.5, "HSE06, relaxed": 6.0}, "range_in_decades": 1.0, "H's_rate_over_D's": 1.3}, "400 °C": {"prefactor_THz": 4.0, "log10_of_the_rate_per_second": {"r²SCAN": 7.8, "HSE06": 7.4, "DD-PBE0": 7.3, "HISS": 7.0, "HSE06, relaxed": 7.4}, "range_in_decades": 0.8, "H's_rate_over_D's": 1.2}}, "notes": ["Its rates, and H's over D's (in r²SCAN), count the other saddle given too, while the barrier and the prefactor beside them are those of r²SCAN's highest alone. A height over it is from single points at both saddles, as the search left them, with spin tested only at a narrow gap. Relaxed HSE06 takes HSE06's."]}, {"hop": "the proton moves to another O", "saddles_on_the_way": 1, "H_moves_Å": [3.97], "film's_change": {"furthest_move": "Zn by 0.43 Å", "bonds_made": "1 Zn–O"}, "saddle": {"its_unstable_mode_moves_most": "H", "hydrogen": [{"nearest_O_Å": 0.989, "next_O_Å": 2.03, "between_those_O_Å": 2.95, "nearest_O's_metals": "Ga at 1.86 Å (4 O), Ga at 1.88 Å (4 O)", "Bader_charge_e": 0.61}], "atoms_within_3.5_Å_of_the_moving_H_xyz": "H 0.00 0.00 0.00; O 0.35 -0.37 0.84; O 0.03 0.35 -2.00; Zn -1.20 -1.26 -1.39; Ga 0.72 1.20 1.76; Ga 1.30 -1.93 0.37; O -2.19 0.49 -0.78; O -1.63 -2.26 0.30; O 2.14 1.70 0.72; O 0.49 -2.62 -1.11; O -0.81 2.17 1.79; Ga -1.61 1.26 -2.39; O 2.96 -1.26 -0.15; Ga 3.20 0.57 -0.35; Ga 1.52 0.21 -3.08", "imaginary_wavenumber_cm⁻¹": 239}, "end": {"hydrogen_is": "a hydroxyl", "hydrogen": [{"nearest_O_Å": 0.968, "next_O_Å": 2.45, "between_those_O_Å": 2.77, "nearest_O's_metals": "Ga at 1.96 Å (4 O), Ga at 2.06 Å (5 O), Zn at 2.50 Å (5 O)", "Bader_charge_e": 0.57}]}, "end_over_the_start_eV": {"r²SCAN": -0.03, "HSE06": 0.01, "DD-PBE0": 0.02, "HISS": 0.06, "HSE06, relaxed": 0.02}, "barrier's_range_across_methods": {"eV": 0.13, "percent_of_their_mean": 15}, "zero-point_change_eV": -0.03, "rates": {"100 °C": {"prefactor_THz": 5.6, "log10_of_the_rate_per_second": {"r²SCAN": 2.4, "HSE06": 1.7, "DD-PBE0": 1.4, "HISS": 0.7, "HSE06, relaxed": 1.6}, "range_in_decades": 1.7, "H's_rate_over_D's": 1.1}, "250 °C": {"prefactor_THz": 5.5, "log10_of_the_rate_per_second": {"r²SCAN": 5.4, "HSE06": 4.8, "DD-PBE0": 4.7, "HISS": 4.2, "HSE06, relaxed": 4.8}, "range_in_decades": 1.2, "H's_rate_over_D's": 1.1}, "400 °C": {"prefactor_THz": 5.6, "log10_of_the_rate_per_second": {"r²SCAN": 7.0, "HSE06": 6.6, "DD-PBE0": 6.5, "HISS": 6.1, "HSE06, relaxed": 6.6}, "range_in_decades": 0.9, "H's_rate_over_D's": 1.1}}}, {"hop": "the proton moves to another O", "saddles_on_the_way": 1, "H_moves_Å": [2.39], "film's_change": {"furthest_move": "O by 0.47 Å", "bonds_broken": "1 Zn–O", "bonds_made": "1 Zn–O"}, "saddle": {"its_unstable_mode_moves_most": "H", "hydrogen": [{"nearest_O_Å": 1.214, "next_O_Å": 1.32, "between_those_O_Å": 2.53, "nearest_O's_metals": "Ga at 1.82 Å (4 O), Ga at 1.87 Å (4 O)", "Bader_charge_e": 0.62}], "atoms_within_3.5_Å_of_the_moving_H_xyz": "H 0.00 0.00 0.00; O 0.95 -0.42 0.63; O -0.99 0.47 -0.74; Zn -0.13 -1.41 -1.73; Ga 1.55 1.07 1.49; O -0.78 -2.36 -0.02; O 0.95 0.21 -2.36; O 0.08 2.16 1.61; Ga -2.58 0.90 0.15; Ga 2.02 -1.89 0.18; Ga -0.64 1.17 -2.58; O -2.49 -0.29 1.55; Ga -2.01 -2.03 1.23; O 1.39 -2.73 -1.34; In -0.40 3.37 -0.03; O 3.00 1.58 0.48", "imaginary_wavenumber_cm⁻¹": 1156}, "end": {"hydrogen_is": "a hydroxyl", "hydrogen": [{"nearest_O_Å": 0.975, "next_O_Å": 2.32, "between_those_O_Å": 3.27, "nearest_O's_metals": "Ga at 1.91 Å (4 O), Ga at 2.02 Å (5 O)", "Bader_charge_e": 0.61}]}, "end_over_the_start_eV": {"r²SCAN": 0.29, "HISS": 0.38}, "barrier_eV": {"r²SCAN": 0.88, "HSE06": 0.97, "DD-PBE0": 1.01, "HISS": 1.11, "HSE06, relaxed": 0.97}, "barrier's_range_across_methods": {"eV": 0.24, "percent_of_their_mean": 24}, "zero-point_change_eV": -0.14, "rates": {"100 °C": {"prefactor_THz": 220.0, "log10_of_the_rate_per_second": {"r²SCAN": 2.5, "HSE06": 1.3, "DD-PBE0": 0.7, "HISS": -0.7, "HSE06, relaxed": 1.2}, "range_in_decades": 3.2, "H's_rate_over_D's": 5.9}, "250 °C": {"prefactor_THz": 43.0, "log10_of_the_rate_per_second": {"r²SCAN": 5.2, "HSE06": 4.3, "DD-PBE0": 3.9, "HISS": 2.9, "HSE06, relaxed": 4.3}, "range_in_decades": 2.3, "H's_rate_over_D's": 3.1}, "400 °C": {"prefactor_THz": 21.0, "log10_of_the_rate_per_second": {"r²SCAN": 6.8, "HSE06": 6.1, "DD-PBE0": 5.7, "HISS": 5.0, "HSE06, relaxed": 6.0}, "range_in_decades": 1.8, "H's_rate_over_D's": 2.4}}}, {"hop": "the proton moves to another O", "saddles_on_the_way": 2, "at_the_highest": "a rearrangement on the way", "H_moves_Å": [2.81], "film's_change": {"furthest_move": "Ga by 1.47 Å", "move_over_0.5_Å": "2 Ga, 4 O, 1 Zn and 1 In", "bonds_broken": "1 In–O, 1 Ga–O and 1 Zn–O", "bonds_made": "1 In–O, 1 Ga–O and 2 Zn–O"}, "saddle": {"its_unstable_mode_moves_most": "Ga", "hydrogen": [{"nearest_O_Å": 0.997, "next_O_Å": 1.7, "between_those_O_Å": 2.67, "nearest_O's_metals": "Ga at 1.82 Å (3 O), Zn at 2.07 Å (5 O), Zn at 2.19 Å (5 O)", "Bader_charge_e": 0.63}], "atoms_within_3.5_Å_of_the_moving_H_xyz": "H 0.00 0.00 0.00; O 0.83 -0.06 0.54; O -1.14 0.19 -1.24; Ga 0.42 0.65 2.17; O -1.65 -0.81 1.49; Zn 1.90 1.17 -0.93; Ga -2.24 -0.96 -0.26; Zn 1.83 -1.78 -0.02; O 0.66 -2.03 -1.58; Ga -0.07 -0.60 -2.70; O 0.59 2.70 -0.32; O 1.32 0.57 -2.71; Ga -1.88 1.92 -1.68; O -0.53 2.16 2.27; O 3.23 -0.34 -0.48; O 0.32 -3.15 0.90; O -2.33 2.48 0.09; Ga -0.75 3.26 0.80; O -1.93 -2.83 -0.55", "imaginary_wavenumber_cm⁻¹": 127}, "end": {"hydrogen_is": "a hydroxyl", "hydrogen": [{"nearest_O_Å": 1.013, "next_O_Å": 1.62, "between_those_O_Å": 2.62, "nearest_O's_metals": "Ga at 1.85 Å (4 O), Zn at 2.23 Å (5 O), In at 2.34 Å (6 O)", "Bader_charge_e": 0.63}]}, "end_over_the_start_eV": {"r²SCAN": 0.26, "HSE06": 0.26, "DD-PBE0": 0.27, "HISS": 0.32, "HSE06, relaxed": 0.26}, "barrier_eV": {"r²SCAN": 0.99, "HSE06": 1.09, "DD-PBE0": 1.14, "HISS": 1.26, "HSE06, relaxed": 1.1}, "barrier's_range_across_methods": {"eV": 0.26, "percent_of_their_mean": 24}, "zero-point_change_eV": -0.04, "rates": {"100 °C": {"prefactor_THz": 5.1, "log10_of_the_rate_per_second": {"r²SCAN": -0.7, "HSE06": -2.0, "DD-PBE0": -2.6, "HISS": -4.3, "HSE06, relaxed": -2.1}, "range_in_decades": 3.6, "H's_rate_over_D's": 1.0}, "250 °C": {"prefactor_THz": 4.4, "log10_of_the_rate_per_second": {"r²SCAN": 3.1, "HSE06": 2.1, "DD-PBE0": 1.7, "HISS": 0.5, "HSE06, relaxed": 2.1}, "range_in_decades": 2.5, "H's_rate_over_D's": 1.0}, "400 °C": {"prefactor_THz": 4.1, "log10_of_the_rate_per_second": {"r²SCAN": 5.2, "HSE06": 4.4, "DD-PBE0": 4.1, "HISS": 3.2, "HSE06, relaxed": 4.4}, "range_in_decades": 2.0, "H's_rate_over_D's": 1.0}}}]}, {"charge": "−1", "start": {"hydrogen_is": "H on metal", "hydrogen": [{"nearest_O_Å": 2.271, "its_metals": "Ga at 1.66 Å (4 O), Ga at 1.76 Å (4 O)", "Bader_charge_e": -0.47}]}, "search": "22 relaxations at neighbouring places, 16 NEBs and 21 saddles", "ionising": "It can give electrons to the conduction band, as it becomes a hydroxyl. In r²SCAN the lowest such way found has its top 1.01 eV over the start. That is only an upper bound, and has no rate, since the band lies well over its true edge at this k-point.", "hops": [{"hop": "H moves among the metals", "saddles_on_the_way": 1, "H_moves_Å": [2.24], "film's_change": {"furthest_move": "O by 0.61 Å", "move_over_0.5_Å": "1 O"}, "saddle": {"its_unstable_mode_moves_most": "H", "hydrogen": [{"nearest_O_Å": 2.121, "its_metals": "Ga at 1.57 Å (4 O), Zn at 2.00 Å (4 O)", "Bader_charge_e": -0.43}], "atoms_within_3.5_Å_of_the_moving_H_xyz": "H 0.00 0.00 0.00; Ga -1.04 1.17 -0.06; Zn -0.81 -1.50 1.06; O 1.11 -1.81 0.11; O -2.26 -0.51 0.18; O 0.25 1.92 -1.48; Ga 0.46 -1.81 -1.68; O 2.06 1.21 0.79; Ga 2.51 -0.56 0.57; O -0.53 2.20 1.44; Ga 1.86 2.37 -0.64; O 1.42 -0.61 -2.69; O -0.36 -1.46 2.91; O -1.25 -1.98 -2.32; Ga 0.70 1.12 -3.11; O -2.47 2.17 -0.82; In 1.22 1.96 2.60", "imaginary_wavenumber_cm⁻¹": 178}, "end": {"hydrogen_is": "H on metal", "hydrogen": [{"nearest_O_Å": 2.329, "its_metals": "Ga at 1.68 Å (4 O), Zn at 1.78 Å (4 O)", "Bader_charge_e": -0.46}]}, "end_over_the_start_eV": {"r²SCAN": 0.01, "HSE06": 0.06, "DD-PBE0": 0.07, "HISS": 0.13, "HSE06, relaxed": 0.05}, "barrier_eV": {"r²SCAN": 0.23, "HSE06": 0.2, "DD-PBE0": 0.2, "HISS": 0.19, "HSE06, relaxed": 0.2}, "barrier's_range_across_methods": {"eV": 0.04, "percent_of_their_mean": 17}, "zero-point_change_eV": 0.0, "rates": {"100 °C": {"prefactor_THz": 3.8, "log10_of_the_rate_per_second": {"r²SCAN": 9.5, "HSE06": 9.9, "DD-PBE0": 9.9, "HISS": 10.0, "HSE06, relaxed": 9.9}, "range_in_decades": 0.5, "H's_rate_over_D's": 1.1}, "250 °C": {"prefactor_THz": 4.0, "log10_of_the_rate_per_second": {"r²SCAN": 10.4, "HSE06": 10.7, "DD-PBE0": 10.7, "HISS": 10.8, "HSE06, relaxed": 10.7}, "range_in_decades": 0.3, "H's_rate_over_D's": 1.1}, "400 °C": {"prefactor_THz": 4.1, "log10_of_the_rate_per_second": {"r²SCAN": 10.9, "HSE06": 11.1, "DD-PBE0": 11.1, "HISS": 11.2, "HSE06, relaxed": 11.1}, "range_in_decades": 0.3, "H's_rate_over_D's": 1.1}}}, {"hop": "from H on metal to a hydroxyl", "saddles_on_the_way": 1, "H_moves_Å": [1.9], "film's_change": {"furthest_move": "In by 1.15 Å", "move_over_0.5_Å": "1 In and 2 O", "bonds_broken": "3 In–O", "bonds_made": "1 In–O, 1 Ga–O and 1 Zn–O"}, "saddle": {"its_unstable_mode_moves_most": "H", "hydrogen": [{"nearest_O_Å": 2.213, "its_metals": "Ga at 1.63 Å (4 O)", "Bader_charge_e": -0.46}], "atoms_within_3.5_Å_of_the_moving_H_xyz": "H 0.00 0.00 0.00; Ga 1.11 -1.07 -0.54; O -1.05 0.47 1.89; Ga -0.22 1.90 1.13; O -0.39 -1.47 -1.77; Zn 0.13 -0.92 2.36; O 1.91 -1.09 1.33; In -2.21 -0.90 -0.98; O 1.13 2.32 -0.18; O 2.29 -0.01 -1.51; Ga 1.54 1.68 -1.92; O 0.00 1.14 -2.85; O -1.62 2.88 0.32; O -0.06 -2.85 1.86; O 1.52 -2.99 -0.78", "imaginary_wavenumber_cm⁻¹": 91}, "end": {"hydrogen_is": "a hydroxyl", "hydrogen": [{"nearest_O_Å": 0.996, "next_O_Å": 2.53, "between_those_O_Å": 3.06, "nearest_O's_metals": "Ga at 1.88 Å (4 O), Zn at 1.97 Å (5 O)", "Bader_charge_e": 0.52}], "trapped_electrons": {"of_the_highest_filled_level": "In with 3 O has 31% (and gains 0.93 e)"}}, "end_over_the_start_eV": {"r²SCAN": -0.38, "HSE06": -0.46, "DD-PBE0": -0.42, "HISS": -0.3, "HSE06, relaxed": -0.47}, "barrier's_range_across_methods": {"eV": 0.05, "percent_of_their_mean": 15}, "zero-point_change_eV": -0.05, "rates": {"100 °C": {"prefactor_THz": 22.0, "log10_of_the_rate_per_second": {"r²SCAN": 8.7, "HSE06": 8.6, "DD-PBE0": 8.5, "HISS": 8.0, "HSE06, relaxed": 8.7}, "range_in_decades": 0.7, "H's_rate_over_D's": 1.2}, "250 °C": {"prefactor_THz": 17.0, "log10_of_the_rate_per_second": {"r²SCAN": 9.9, "HSE06": 9.9, "DD-PBE0": 9.8, "HISS": 9.4, "HSE06, relaxed": 9.9}, "range_in_decades": 0.5, "H's_rate_over_D's": 1.1}, "400 °C": {"prefactor_THz": 15.0, "log10_of_the_rate_per_second": {"r²SCAN": 10.6, "HSE06": 10.6, "DD-PBE0": 10.5, "HISS": 10.2, "HSE06, relaxed": 10.6}, "range_in_decades": 0.4, "H's_rate_over_D's": 1.1}}, "notes": ["At the end, in r²SCAN and HSE06, the highest filled level lies over the conduction edge or within 0.3 eV of it, so in a larger cell the band may take its electrons."]}]}], "note_on_the_runs": "A run of rough relaxations has up to four, with the time of all and the steps of the longest.", "run_times": ["rough r²SCAN relaxations of a search, in our DFT code, 10 runs (175 atoms): 169 to 1,167 s each on 4 vCPUs (AMD EPYC, Intel Xeon).", "rough r²SCAN bands, with their saddles and descents, in our DFT code, 30 runs (175 atoms): 265 to 8,566 s each on 8 vCPUs (AMD EPYC, Intel Xeon).", "rough r²SCAN bands, with their saddles and descents, in our DFT code, 17 runs (175 atoms): 229 to 2,860 s each on 4 vCPUs (AMD EPYC, Intel Xeon).", "a rough r²SCAN saddle and its descents, in our DFT code (175 atoms): 314 s on 4 vCPUs (AMD EPYC).", "r²SCAN saddle search and single point, in our DFT code, 7 runs (175 atoms): 208 to 609 s each on 8 vCPUs (AMD EPYC, AMD EPYC 9755, Intel Xeon).", "single points in HSE06, DD-PBE0, HISS, with the search for lower states, in our DFT code, 12 runs (175 atoms): 39 to 80 s each on one H100.", "HSE06 saddle search and single point, in our DFT code, 6 runs (175 atoms): 30 to 38 s each on one H100.", "r²SCAN relaxation and single point, in our DFT code, 6 runs (175 atoms): 140 to 329 s each on 8 vCPUs (AMD EPYC, AMD EPYC 9755, Intel Xeon).", "HSE06 relaxation and single point, in our DFT code, 6 runs (175 atoms): 22 to 29 s each on one H100.", "the whole cell's rough r²SCAN force constants, by finite differences, in our DFT code, 9 runs (175 atoms): 186 to 234 s each on one H100.", "single points in r²SCAN, HSE06, DD-PBE0, HISS, with the search for lower states, in our DFT code, 2 runs (175 atoms): 43 to 67 s each on one H100."]}